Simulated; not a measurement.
{"formula": "Mn3Ni2RhAs3", "space_group": "Amm2", "property": "relaxed structure and formation energy", "method": {"name": "r²SCAN", "program": "dft", "known_error": "On magnetic metals in our tests, it missed measured formation enthalpies by 0.08 eV per atom and volumes by 2% on average. Its competing phases and elements may have used any of our builds. Put on one zero, their energies agreed within 0.13 meV per atom in nine of ten, but about one magnetic run in fifty ended in another state."}, "notes": ["A learned potential took the relaxation's first steps, and DFT finished it. No distortion of lower symmetry was looked for, except any that an order of spins or orbitals brings, so the crystal may be unstable against one.", "The hull is built from a list of measured and predicted phases of these elements, in the same method. Most of those were relaxed by a learned potential and then loosely by DFT, which in a few left the potential's cell as it was.", "In our tests the cohesive energies of 22 transition metals missed by 0.4 eV per atom on average, and a compound carries its elements' errors in proportion.", "The states at the Fermi level are averaged over about 0.1 eV.", "A label such as Mn1 counts that element's sites, in the structure's order.", "Our list of phases has no other structure of this formula, so none was compared.", "r²SCAN can give a metal moments that are too large, or that the real one lacks, and can choose the wrong order.", "r²SCAN's large moments on Mn made several metals' volumes over 5% too large in our tests."], "caution": "Some of these results are doubtful; see the notes after them.", "structure": {"cell": {"a": 3.728, "b": 10.681, "c": 6.378}, "sites": [["Mn", "2a", 0, 0, 0], ["Mn", "4d", 0, 0.2022, 0.3719], ["Ni", "4e", 0.5, 0.1256, 0.7099], ["Rh", "2b", 0.5, 0, 0.3348], ["As", "2a", 0, 0, 0.601], ["As", "4e", 0.5, 0.1693, 0.0709]], "relaxed_in": "r²SCAN", "before_relaxation": {"source": "a calculated one, made by putting other elements into a structure from the Materials Project or the Crystallography Open Database and relaxing it with the learned potential PET-OMat", "space_group": "Amm2", "cell": {"a": 3.672, "b": 10.766, "c": 6.332}, "sites": [["Mn", "2a", 0, 0, 0], ["Mn", "4d", 0, 0.2048, 0.4005], ["Ni", "4e", 0.5, 0.1278, 0.7292], ["Rh", "2b", 0.5, 0, 0.3442], ["As", "2a", 0, 0, 0.6105], ["As", "4e", 0.5, 0.1699, 0.0923]]}}, "values": {"formation_energy_eV_per_atom": -0.436, "energy_above_hull_meV_per_atom": 14, "cohesive_energy_eV_per_atom": 4.11, "band_gap_eV": 0.0, "states_at_fermi_level_per_eV_per_atom": 0.38, "unenhanced_sommerfeld_coefficient_mJ_per_K2_per_mol_of_atoms": 0.89, "density_g_per_cm3": 7.97, "volume_Å3_per_atom": 14.11, "magnetic_order": "antiferromagnetic", "kind_of_order_is_decided_in_this_method": true, "net_moment_μB_per_formula_unit": 0.0, "dimensions_of_bonding": 3, "is_polar": true, "nearest_neighbours_Å": {"Ni–As": 2.35, "Rh–As": 2.47, "Mn–As": 2.54}, "neighbours": {"Mn1": "5 As (1 at 2.54 and 4 at 2.64 Å), 2 Rh at 2.83 Å, 4 Ni at 2.95 Å and 4 Mn (2 at 3.21 and 2 at 3.28 Å)", "Mn2": "5 As (1 at 2.61, 2 at 2.64 and 2 at 2.70 Å), 4 Ni (2 at 2.82 and 2 at 2.97 Å), 2 Rh at 2.86 Å and 4 Mn (1 at 3.21, 1 at 3.28 and 2 at 3.35 Å)", "Ni": "4 As (1 at 2.35, 1 at 2.36 and 2 at 2.40 Å), 1 Ni at 2.68 Å, 1 Rh at 2.74 Å and 6 Mn (2 at 2.82, 2 at 2.95 and 2 at 2.97 Å) [NiAs₄ tetrahedron, angles 101 to 114°]", "Rh": "4 As (2 at 2.47 and 2 at 2.52 Å), 2 Ni at 2.74 Å and 6 Mn (2 at 2.83 and 4 at 2.86 Å) [RhAs₄ tetrahedron, angles 94 to 117°]", "As1": "4 Ni at 2.40 Å, 2 Rh at 2.52 Å and 3 Mn (1 at 2.54 and 2 at 2.61 Å) [AsNi₄Rh₂Mn₃ tricapped trigonal prism]", "As2": "2 Ni at 2.35 and 2.36 Å, 1 Rh at 2.47 Å and 6 Mn (4 at 2.64 and 2 at 2.70 Å) [AsNi₂RhMn₆ tricapped trigonal prism]"}, "shortest_distances_of_other_pairs_Å": {"Rh–Rh": 3.73}, "lowest_mixture_of_other_formulas": [{"formula": "MnNiAs", "space_group": "F-43m", "share_of_atoms": 0.667, "formation_energy_eV_per_atom": -0.415, "structure_is_by_analogy": true}, {"formula": "MnRhAs", "space_group": "P-62m", "share_of_atoms": 0.333, "formation_energy_eV_per_atom": -0.518, "structure_is_from": "the Materials Project"}], "energy_above_that_mixture_meV_per_atom": 14}, "notes_on_the_results": {"notes": ["Through its 5 As, each Mn shares edges with 6 Mn, 4 Ni and 2 Rh, and corners with 10 Mn (Mn–As–Mn 112 to 141°), 4 Ni and 2 Rh. Through its 4 As, Ni shares edges with 6 Mn, 1 Ni and 1 Rh, and corners with 6 Mn, 6 Ni (Ni–As–Ni 102 to 146°) and 4 Rh. Through its 4 As, Rh shares edges with 6 Mn and 2 Ni, and corners with 6 Mn, 8 Ni and 2 Rh (Rh–As–Rh 95°).", "The formation energy is relative to antiferromagnetic δ-Mn (lower in r²SCAN than its usual form), ferromagnetic fcc Ni, fcc Rh and black As (not its usual form).", "Against the structure on which the magnetic orders were first compared, the lowest one's relaxation strains the crystal by up to 1.1% and shifts atoms by up to 0.05 Å."]}, "run_times": {"relaxation_and_ground_state": ["The learned potential PET-OMat, first guess at the structure, which DFT may not use (9 atoms): 9 s on 4 vCPUs (AMD EPYC).", "r²SCAN single point, 5 runs (9 atoms, spin-polarised): from 25 s (80 k-points) to 38 s (360 k-points, light settings) on 4 vCPUs (AMD EPYC), summing to 2.8 min.", "r²SCAN single point, 10 runs (spin-polarised): from 14 s (9 atoms, 336 k-points, light settings) to 54 s (36 atoms, 96 k-points, light settings) on 16 vCPUs (AMD EPYC), summing to 4.3 min.", "r²SCAN relaxation, 4 runs (spin-polarised): from 24 s (9 atoms, 300 k-points, 6 steps) to 53 s (18 atoms, 144 k-points, 6 steps) on 16 vCPUs (AMD EPYC), summing to 2.5 min.", "r²SCAN single point with band energies (18 atoms, 360 k-points, bands at 168 k-points, spin-polarised): 81 s on 16 vCPUs (AMD EPYC).", "Together these used 2.4 vCPU-hours."]}}